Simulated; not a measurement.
{"formula": "LiZn4P3", "space_group": "R-3m", "property": "spin–orbit splittings at the band edges", "method": {"name": "r²SCAN with spin–orbit coupling", "program": "dft", "known_error": "In our tests on 11 semiconductors with no atom heavier than tellurium, r²SCAN's split-off energies were typically 5% under the measured ones (in Carrier and Wei, arXiv:cond-mat/0403409), while its gaps are usually too narrow, and its spin splittings have had only one test against measurement (Sakano et al., arXiv:1205.3005)."}, "notes": ["The bands, and so the gap, were made self-consistent with spin–orbit coupling, with no atom moved.", "The crystal has an inversion, which with time reversal keeps every level twofold, so no band's spins are split.", "Coordinates of k are in the reciprocal axes of the conventional cell."], "values": {"r²SCAN_gap_without_the_coupling_eV": 0.67, "r²SCAN_gap_with_the_coupling_eV": 0.66, "valence_top_at": "Γ", "conduction_bottom_at": "zone-boundary point k = (0.5, 0, 0.5)", "valence_spin_splitting_meV": 0, "valence_spin_splitting_coefficient_α_eV_Å": 0, "conduction_spin_splitting_meV": 0, "conduction_spin_splitting_coefficient_α_eV_Å": 0}, "structure": {"cell": {"a": 3.974, "c": 30.449}, "sites": [["Li", "3a", 0, 0, 0], ["Zn", "6c", 0, 0, 0.2004], ["Zn", "6c", 0, 0, 0.3987], ["P", "3b", 0, 0, 0.5], ["P", "6c", 0, 0, 0.2782]], "relaxed_in": "r²SCAN", "starting_structure": "a guess, made by putting other elements into another crystal's structure, and relaxing or resizing it with learned potentials"}, "ground_state": {"method": "r²SCAN", "program": "dft", "energy_above_hull_meV_per_atom": 31, "magnetic_order": "none"}, "notes_on_the_results": {"notes": ["Without the coupling, neither edge is a threefold level that lies clear of the other bands, so no split-off energy is given.", "The remaining notes are on the crystal's structure and ground state.", "At its size, the gap in r²SCAN is typically 20 to 40% too narrow, by our tests, and can be under half the real one."]}, "run_times": {"this_property": ["r²SCAN+SOC single point with band energies (8 atoms, 121 k-points, with a search for the band edges over many further k-points): 9 s on 16 vCPUs (Intel Xeon)."]}}